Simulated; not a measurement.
{"formula": "GeO2", "space_group": "P4_2/mnm", "property": "orbital make-up of the electronic states", "method": {"name": "r²SCAN, with Löwdin's projections of the states", "program": "our DFT code", "known_error": "In our tests on 61 crystals, our DFT code and VASP agreed within 0.05 eV on a centre and 1 point on a share nine times in ten, but another choice of orbitals often changes a share by 10 to 60% of itself, and typically moves a centre by 0.1 eV, or by 0.3 for an early metal's d and 0.7 for a metal's p."}, "notes": ["Our DFT code projects the states on free atoms' orbitals, made orthogonal by Löwdin's method, and our own script averages over energy, so counts and shares are approximate.", "A shell's centre is the mean energy of the middle 80% of its filled states, over all its element's atoms, and its marks are the means around their 10% and 90% points. Its count includes its share of the bonds, so a formally empty shell has one too.", "What a shell has below the lowest energy that is counted, as in the 2s bands of N, O and F, is left out, so its count can be short.", "Energies are from the valence-band top, and states are counted down to −12 eV, or −17 for Ge 4s. A shell may have gaps between its marks, so its centre is a mean and needn't be a level. Weight in a distant band can pull a mark far out, and the centre too.", "The shares of the highest filled and the lowest empty state are means over any states that are degenerate with them. Those within 0.3 eV can differ, since a flatter band nearby can outweigh that state.", "The rest of the states lies in shells that aren't named, such as most elements' outer s, or in no orbital, as between the atoms.", "The remaining notes are on the crystal's structure and ground state.", "The gap in r²SCAN is typically 20 to 30% too narrow, by our tests."], "values": {"filled_shells": {"Ge 4s": {"electrons_per_atom": 0.6, "centre_eV": -8.55, "lower_mark_eV": -9.9, "upper_mark_eV": -5.5}, "Ge 4p": {"electrons_per_atom": 1.0, "centre_eV": -5.33, "lower_mark_eV": -7.6, "upper_mark_eV": -3.1}, "O 2p": {"electrons_per_atom": 5.0, "centre_eV": -3.41, "lower_mark_eV": -7.6, "upper_mark_eV": -1.1}}, "shares_within_0.3_eV_of_the_valence_band_top_percent": {"O 2p": 99, "Ge 4p": 1, "the rest": 1}, "shares_within_0.3_eV_of_the_conduction_band_bottom_percent": {"Ge 4s": 59, "O 2p": 7, "Ge 4p": 1, "the rest": 34}, "shares_of_the_highest_filled_state_percent": {"O 2p": 100}, "shares_of_the_lowest_empty_state_percent": {"Ge 4s": 62, "O 2p": 3, "the rest": 35}}, "structure": {"cell": {"a": 4.411, "c": 2.87}, "sites": [["Ge", "2a", 0, 0, 0], ["O", "4f", 0.306, 0.306, 0]], "relaxed_in": "r²SCAN", "starting_structure": "a calculated one from the Materials Project"}, "ground_state": {"method": "r²SCAN", "program": "our DFT code", "energy_above_hull_meV_per_atom": 0, "magnetic_order": "none"}, "notes_on_the_results": {"notes": ["The remaining notes are on the crystal's structure and ground state.", "The crystal's relaxation began in space group Pnnm with 6 atoms in the primitive cell, and ended within 0.03 Å of the higher symmetry of space group P4_2/mnm."]}, "run_times": {"this_property": ["Our DFT code, r²SCAN single point with density of states (6 atoms, 324 k-points, 3,211-point k-mesh for the density of states): 5 s on 4 vCPUs (AMD EPYC)."]}}